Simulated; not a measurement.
{"material": "amorphous Si₁O₁.₄₅N₀.₃₆ on SiGe", "family": "amorphous insulators on silicon, germanium and other cubic channels", "design": {"channel": "SiGe", "host": "Si", "guest": "Si", "share": 0.3, "nitrogen": 0.2}, "what": "one periodic stack of amorphous Si₁O₁.₄₅N₀.₃₆ and SiGe(001), with two interfaces", "formula": "Ge44N20O84Si93", "method": "A stack is periodic, with two abrupt interfaces on SiGe(001), and has no native oxide, interlayer, hydrogen or fixed charge. The insulator has just enough extra anions to take the electrons of the faces' cut bonds. The channel is an unstrained, ordered cell of eight atoms, and not a random alloy. The insulator was melted and quenched between the faces by the learned potential PET-MAD, with every mass set to 25 u, under restraints that keep the channel whole, its back bonds free of anions, the anions apart and the film unpolarised. Then r²SCAN relaxed it for up to about eight steps at one k-point, with the channel's inner planes held, and lined up the two sides by the potentials at their atoms. The insulator's edges are medians over 6 cells of the glass alone, which PET-MAD quenched and r²SCAN relaxed. They are from PBE0 with 1/ε∞ of exact exchange, in one snapshot of PET-MAD's zero-point and 300 K vibrations. The channel's edges are HSE06's at r²SCAN's lattice, with the valence edge raised as spin–orbit coupling raises r²SCAN's. The code is our DFT code, but for the channel's lattice and spin–orbit shift and the glass's ε∞, which are VASP's.", "check_against_measurements": {"summary": "This method failed its check, against internal photoemission from one group on 12 channels and photoemission from seven groups on silicon. Between channels, a change in the insulator's conduction edge over the channel's valence edge was 0.68 eV off (root mean square), where 0.5 was allowed and predicting no change gives 0.70. A change of insulator was 0.69 eV off for electrons, against 0.64, and 0.87 for holes, against 0.92. Without silica, both were about twice as far off as predicting no change. Against internal photoemission, the conduction edges of insulators other than silica lay 0.5 eV too low on silicon, on average, and 0.5 eV too high on germanium. Barriers for holes were 0.7 eV too high on average, and Al₂O₃'s and HfO₂'s on silicon 0.9 to 2.3 eV too high. Nine of the alloy channels weren't compared, SiGe among them. The channel's gap, which the barrier for electrons subtracts, is unchecked, as are the density, the permittivity and the bonds.", "properties": {}}, "caveats": ["The potential feels no long-range field, and it sets where the ions near the interface end up, and so the interface's dipole. Melting eight pairs again in r²SCAN moved their mean barriers by up to 0.7 eV, and the standard errors leave that out.", "A stack has a gap if r²SCAN gives it over 0.3 eV at its one k-point. The others are averaged in, and the mean is unsound if they are the majority.", "By our own rule, a cell is partly crystallised if its cations' strongest Bragg peak is over half a perfect crystal's. Glassy ones have 0.15 to 0.4 of it, and some lie between.", "The hybrid's gaps of these glasses can miss those of real films by about 2 eV either way. Silica's is 9.9 eV against a measured 8.9 (Afanas'ev and Stesmans, 2000)."], "this_stack": {"electron_barrier_ev": null, "hole_barrier_ev": null, "r2scan_gap_at_one_k_point_ev": 0.25}, "mean_of_all_stacks": {"electron_barrier_ev": null, "hole_barrier_ev": null, "percent_with_a_gap": 40.0}, "partly_crystallised": false, "strongest_bragg_peak_of_the_cations": 0.159, "mean_atom_of_the_channel_faces": {"bonds_to_insulator_anions": 1.938, "bonds_to_insulator_cations": 0.0, "bonds_along_the_face": 0.0, "share_with_under_four_bonds": 0.125}, "largest_force_left_ev_angstrom": 0.072, "quench_ps": 13.8, "structure_from_learned_potential": {"lattice_angstrom": [[11.106, 0.0, 0.0], [0.0, 11.106, 0.0], [0.0, 0.0, 31.478]], "sites_fractional": [["Si", 0.0376, 0.0225, 0.4466], ["Ge", 0.2248, 0.2592, 0.4364], ["Si", 0.0154, 0.5322, 0.4499], ["Ge", 0.2752, 0.7927, 0.4311], ["Si", 0.4421, 0.009, 0.4598], ["Ge", 0.7442, 0.2408, 0.4454], ["Si", 0.5085, 0.5483, 0.439], ["Ge", 0.7286, 0.7424, 0.4271], ["Si", 0.1151, 0.4031, 0.3964], ["Ge", 0.382, 0.1339, 0.4014], ["Si", 0.1169, 0.8883, 0.394], ["Ge", 0.3793, 0.6357, 0.3898], ["Si", 0.6144, 0.3788, 0.4056], ["Ge", 0.8819, 0.123, 0.4026], ["Si", 0.6092, 0.8907, 0.3932], ["Ge", 0.8822, 0.6192, 0.3966], ["Si", 0.0015, 0.256, 0.3553], ["Ge", 0.252, 0.0102, 0.3532], ["Si", 0.0037, 0.7494, 0.3531], ["Ge", 0.2487, 0.5044, 0.351], ["Si", 0.5072, 0.2527, 0.356], ["Ge", 0.7506, 0.0042, 0.3535], ["Si", 0.5088, 0.7575, 0.349], ["Ge", 0.7452, 0.4925, 0.3553], ["Si", 0.1223, 0.125, 0.3087], ["Ge", 0.3778, 0.375, 0.3087], ["Si", 0.1223, 0.625, 0.3087], ["Ge", 0.3778, 0.875, 0.3087], ["Si", 0.6223, 0.125, 0.3087], ["Ge", 0.8778, 0.375, 0.3087], ["Si", 0.6223, 0.625, 0.3087], ["Ge", 0.8778, 0.875, 0.3087], ["Si", 0.0027, 0.0, 0.2646], ["Ge", 0.2472, 0.25, 0.2646], ["Si", 0.0027, 0.5, 0.2646], ["Ge", 0.2472, 0.75, 0.2646], ["Si", 0.5027, 0.0, 0.2646], ["Ge", 0.7472, 0.25, 0.2646], ["Si", 0.5027, 0.5, 0.2646], ["Ge", 0.7472, 0.75, 0.2646], ["Si", 0.1223, 0.375, 0.2205], ["Ge", 0.3778, 0.125, 0.2205], ["Si", 0.1223, 0.875, 0.2205], ["Ge", 0.3778, 0.625, 0.2205], ["Si", 0.6223, 0.375, 0.2205], ["Ge", 0.8778, 0.125, 0.2205], ["Si", 0.6223, 0.875, 0.2205], ["Ge", 0.8778, 0.625, 0.2205], ["Si", 0.0027, 0.25, 0.1764], ["Ge", 0.2472, 0.0, 0.1764], ["Si", 0.0027, 0.75, 0.1764], ["Ge", 0.2472, 0.5, 0.1764], ["Si", 0.5027, 0.25, 0.1764], ["Ge", 0.7472, 0.0, 0.1764], ["Si", 0.5027, 0.75, 0.1764], ["Ge", 0.7472, 0.5, 0.1764], ["Si", 0.1223, 0.125, 0.1323], ["Ge", 0.3778, 0.375, 0.1323], ["Si", 0.1223, 0.625, 0.1323], ["Ge", 0.3778, 0.875, 0.1323], ["Si", 0.6223, 0.125, 0.1323], ["Ge", 0.8778, 0.375, 0.1323], ["Si", 0.6223, 0.625, 0.1323], ["Ge", 0.8778, 0.875, 0.1323], ["Si", 0.0016, 0.9965, 0.0886], ["Ge", 0.258, 0.244, 0.0886], ["Si", 0.0096, 0.495, 0.0891], ["Ge", 0.2496, 0.7535, 0.0873], ["Si", 0.5012, 0.9992, 0.0877], ["Ge", 0.7541, 0.2398, 0.0876], ["Si", 0.5092, 0.4988, 0.086], ["Ge", 0.75, 0.7448, 0.088], ["Si", 0.1375, 0.3724, 0.0469], ["Ge", 0.3809, 0.1224, 0.0402], ["Si", 0.117, 0.8765, 0.0431], ["Ge", 0.3961, 0.6413, 0.0444], ["Si", 0.6298, 0.3623, 0.0426], ["Ge", 0.8754, 0.1066, 0.0421], ["Si", 0.6274, 0.8749, 0.0469], ["Ge", 0.8862, 0.6209, 0.0449], ["Si", 0.0133, 0.2404, 0.0096], ["Ge", 0.2084, 0.0342, 0.9994], ["Si", 0.0226, 0.7255, 0.0001], ["Ge", 0.2469, 0.5297, 0.0064], ["Si", 0.5384, 0.2142, 0.998], ["Ge", 0.7327, 0.9841, 0.9926], ["Si", 0.509, 0.7779, 0.9968], ["Ge", 0.8027, 0.4489, 0.007], ["O", 0.0573, 0.8519, 0.7835], ["O", 0.4964, 0.6605, 0.5488], ["Si", 0.4071, 0.7394, 0.8311], ["O", 0.0019, 0.2258, 0.6115], ["Si", 0.074, 0.1283, 0.7522], ["O", 0.0532, 0.3845, 0.9106], ["O", 0.0499, 0.6415, 0.6817], ["Si", 0.6635, 0.0562, 0.5124], ["O", 0.8026, 0.3999, 0.918], ["N", 0.0916, 0.265, 0.7353], ["O", 0.058, 0.6017, 0.818], ["Si", 0.5271, 0.4541, 0.8594], ["O", 0.31, 0.3414, 0.6924], ["O", 0.0717, 0.6294, 0.4853], ["N", 0.0971, 0.1461, 0.9763], ["O", 0.3785, 0.0245, 0.5906], ["O", 0.7098, 0.6746, 0.5253], ["Si", 0.5001, 0.5422, 0.7747], ["O", 0.7249, 0.9597, 0.6986], ["O", 0.7939, 0.1621, 0.5822], ["Si", 0.5813, 0.1913, 0.7317], ["O", 0.5239, 0.1956, 0.7796], ["Si", 0.0423, 0.0825, 0.5414], ["O", 0.6372, 0.4859, 0.7712], ["O", 0.0962, 0.1149, 0.8045], ["Si", 0.1505, 0.6528, 0.8548], ["N", 0.9222, 0.3472, 0.9846], ["O", 0.6227, 0.633, 0.4492], ["O", 0.2308, 0.3207, 0.6022], ["Si", 0.3438, 0.6029, 0.9133], ["O", 0.1348, 0.1241, 0.8871], ["O", 0.4227, 0.2347, 0.5395], ["Si", 0.5809, 0.9518, 0.6911], ["N", 0.9692, 0.0032, 0.5822], ["O", 0.424, 0.8899, 0.9806], ["O", 0.635, 0.1159, 0.9829], ["N", 0.225, 0.5423, 0.8815], ["N", 0.6762, 0.5468, 0.5984], ["O", 0.1822, 0.0377, 0.7349], ["N", 0.2493, 0.7348, 0.824], ["O", 0.9261, 0.1892, 0.9188], ["Si", 0.4424, 0.8247, 0.7625], ["O", 0.5733, 0.0645, 0.5521], ["Si", 0.7217, 0.4265, 0.8082], ["Si", 0.3922, 0.9218, 0.6268], ["O", 0.3285, 0.7948, 0.6109], ["O", 0.483, 0.2791, 0.9561], ["Si", 0.6847, 0.7755, 0.9237], ["Si", 0.8165, 0.0745, 0.7083], ["O", 0.7415, 0.3808, 0.6419], ["Si", 0.4747, 0.3624, 0.5558], ["O", 0.3081, 0.7404, 0.9317], ["O", 0.8291, 0.7913, 0.4687], ["O", 0.699, 0.2835, 0.8179], ["Si", 0.991, 0.8275, 0.9105], ["O", 0.866, 0.0988, 0.6609], ["N", 0.7349, 0.1926, 0.5024], ["O", 0.2081, 0.8171, 0.4828], ["Si", 0.1938, 0.8116, 0.7834], ["Si", 0.9777, 0.8487, 0.5855], ["O", 0.5626, 0.73, 0.9513], ["Si", 0.8294, 0.2487, 0.542], ["O", 0.3188, 0.1004, 0.8382], ["O", 0.3223, 0.9631, 0.6692], ["O", 0.5233, 0.0791, 0.7058], ["O", 0.5555, 0.0773, 0.8484], ["O", 0.5405, 0.3323, 0.6], ["N", 0.9394, 0.5297, 0.6156], ["Si", 0.6235, 0.5836, 0.5507], ["O", 0.585, 0.0356, 0.4686], ["O", 0.3752, 0.0316, 0.5054], ["O", 0.1674, 0.1203, 0.5669], ["N", 0.7446, 0.8941, 0.9472], ["O", 0.1327, 0.1274, 0.4375], ["O", 0.1779, 0.1761, 0.6591], ["Si", 0.2275, 0.9318, 0.7055], ["N", 0.3563, 0.4599, 0.5563], ["Si", 0.0646, 0.341, 0.5112], ["Si", 0.3458, 0.8809, 0.9363], ["O", 0.5317, 0.9119, 0.644], ["N", 0.4767, 0.6891, 0.7853], ["Si", 0.5716, 0.2116, 0.8285], ["Si", 0.0005, 0.777, 0.6802], ["Si", 0.1475, 0.2048, 0.6103], ["Si", 0.0591, 0.5346, 0.645], ["Si", 0.2254, 0.7079, 0.5909], ["O", 0.4209, 0.505, 0.7349], ["O", 0.9145, 0.8039, 0.7215], ["O", 0.8246, 0.6821, 0.812], ["Si", 0.9261, 0.899, 0.7612], ["O", 0.7278, 0.1762, 0.7291], ["O", 0.1839, 0.3126, 0.8424], ["N", 0.5067, 0.3009, 0.867], ["N", 0.9776, 0.2195, 0.526], ["O", 0.4348, 0.6697, 0.8743], ["O", 0.124, 0.6245, 0.9929], ["O", 0.7456, 0.637, 0.9255], ["Si", 0.9163, 0.5742, 0.8231], ["O", 0.8879, 0.7858, 0.5525], ["O", 0.1005, 0.4123, 0.6685], ["N", 0.1097, 0.7832, 0.5653], ["O", 0.0395, 0.9973, 0.4985], ["O", 0.2689, 0.6645, 0.5384], ["N", 0.2914, 0.8353, 0.7441], ["O", 0.9743, 0.4167, 0.4788], ["N", 0.9366, 0.0427, 0.742], ["Si", 0.6095, 0.4347, 0.6286], ["Si", 0.7948, 0.8062, 0.8381], ["O", 0.8963, 0.8343, 0.8725], ["Si", 0.2188, 0.4493, 0.58], ["O", 0.9445, 0.8125, 0.6341], ["O", 0.9054, 0.5571, 0.8739], ["O", 0.5721, 0.4512, 0.5285], ["Si", 0.9035, 0.1173, 0.6126], ["O", 0.1174, 0.8638, 0.6833], ["O", 0.7345, 0.9332, 0.5223], ["Si", 0.1432, 0.7276, 0.5146], ["Si", 0.4285, 0.328, 0.9129], ["O", 0.8627, 0.4554, 0.7998], ["N", 0.672, 0.4982, 0.855], ["O", 0.4118, 0.873, 0.4449], ["O", 0.5017, 0.4818, 0.6592], ["Si", 0.1661, 0.2988, 0.692], ["O", 0.5422, 0.312, 0.7084], ["O", 0.2848, 0.3198, 0.9141], ["O", 0.4094, 0.9379, 0.8944], ["O", 0.9652, 0.7552, 0.9543], ["O", 0.4474, 0.4804, 0.818], ["O", 0.8184, 0.8977, 0.7975], ["O", 0.4605, 0.4796, 0.9059], ["O", 0.6759, 0.7965, 0.8696], ["N", 0.1912, 0.5726, 0.6128], ["Si", 0.7752, 0.5273, 0.8943], ["Si", 0.431, 0.0909, 0.5485], ["O", 0.4056, 0.554, 0.4774], ["O", 0.5324, 0.8529, 0.7249], ["O", 0.3229, 0.524, 0.9577], ["Si", 0.1844, 0.164, 0.8411], ["Si", 0.7857, 0.7971, 0.5176], ["Si", 0.8149, 0.4642, 0.6043], ["Si", 0.4273, 0.0043, 0.8483], ["Si", 0.3919, 0.5806, 0.5275], ["Si", 0.0449, 0.1026, 0.926], ["O", 0.8179, 0.3859, 0.5578], ["O", 0.2361, 0.9691, 0.9484], ["O", 0.0086, 0.9635, 0.9258], ["O", 0.1059, 0.4369, 0.5471], ["Si", 0.1827, 0.3923, 0.886], ["N", 0.4356, 0.8869, 0.8137], ["O", 0.1925, 0.3027, 0.4899], ["Si", 0.928, 0.3319, 0.9302], ["Si", 0.4362, 0.4066, 0.6973], ["O", 0.0978, 0.7524, 0.8873]]}, "structure_after_r2scan": {"lattice_angstrom": [[11.106, 0.0, 0.0], [0.0, 11.106, 0.0], [0.0, 0.0, 31.478]], "sites_fractional": [["Si", 0.029, 0.0237, 0.4447], ["Ge", 0.2141, 0.2601, 0.436], ["Si", 0.0045, 0.5316, 0.4486], ["Ge", 0.2678, 0.7927, 0.4304], ["Si", 0.4277, 0.0092, 0.4608], ["Ge", 0.7217, 0.2273, 0.4453], ["Si", 0.5015, 0.5514, 0.4383], ["Ge", 0.7196, 0.7499, 0.4266], ["Si", 0.1103, 0.4054, 0.3958], ["Ge", 0.373, 0.135, 0.4025], ["Si", 0.1101, 0.8861, 0.3937], ["Ge", 0.3737, 0.6377, 0.3891], ["Si", 0.6069, 0.3798, 0.4058], ["Ge", 0.8731, 0.124, 0.4027], ["Si", 0.6044, 0.8997, 0.3918], ["Ge", 0.8733, 0.625, 0.397], ["Si", 0.9981, 0.2552, 0.3552], ["Ge", 0.2488, 0.0079, 0.3533], ["Si", 0.0003, 0.7471, 0.3523], ["Ge", 0.2472, 0.5029, 0.3503], ["Si", 0.5029, 0.2494, 0.3563], ["Ge", 0.7514, 0.002, 0.3522], ["Si", 0.5081, 0.7581, 0.3491], ["Ge", 0.7434, 0.492, 0.3552], ["Si", 0.1223, 0.125, 0.3087], ["Ge", 0.3778, 0.375, 0.3087], ["Si", 0.1223, 0.625, 0.3087], ["Ge", 0.3778, 0.875, 0.3087], ["Si", 0.6223, 0.125, 0.3087], ["Ge", 0.8778, 0.375, 0.3087], ["Si", 0.6223, 0.625, 0.3087], ["Ge", 0.8778, 0.875, 0.3087], ["Si", 0.0027, 0.0, 0.2646], ["Ge", 0.2472, 0.25, 0.2646], ["Si", 0.0027, 0.5, 0.2646], ["Ge", 0.2472, 0.75, 0.2646], ["Si", 0.5027, 0.0, 0.2646], ["Ge", 0.7472, 0.25, 0.2646], ["Si", 0.5027, 0.5, 0.2646], ["Ge", 0.7472, 0.75, 0.2646], ["Si", 0.1223, 0.375, 0.2205], ["Ge", 0.3778, 0.125, 0.2205], ["Si", 0.1223, 0.875, 0.2205], ["Ge", 0.3778, 0.625, 0.2205], ["Si", 0.6223, 0.375, 0.2205], ["Ge", 0.8778, 0.125, 0.2205], ["Si", 0.6223, 0.875, 0.2205], ["Ge", 0.8778, 0.625, 0.2205], ["Si", 0.0027, 0.25, 0.1764], ["Ge", 0.2472, 0.0, 0.1764], ["Si", 0.0027, 0.75, 0.1764], ["Ge", 0.2472, 0.5, 0.1764], ["Si", 0.5027, 0.25, 0.1764], ["Ge", 0.7472, 0.0, 0.1764], ["Si", 0.5027, 0.75, 0.1764], ["Ge", 0.7472, 0.5, 0.1764], ["Si", 0.1223, 0.125, 0.1323], ["Ge", 0.3778, 0.375, 0.1323], ["Si", 0.1223, 0.625, 0.1323], ["Ge", 0.3778, 0.875, 0.1323], ["Si", 0.6223, 0.125, 0.1323], ["Ge", 0.8778, 0.375, 0.1323], ["Si", 0.6223, 0.625, 0.1323], ["Ge", 0.8778, 0.875, 0.1323], ["Si", 0.9995, 0.9962, 0.0886], ["Ge", 0.2575, 0.2444, 0.089], ["Si", 0.0078, 0.4947, 0.089], ["Ge", 0.2497, 0.7532, 0.0876], ["Si", 0.4992, 0.9983, 0.0876], ["Ge", 0.7542, 0.2388, 0.0876], ["Si", 0.5072, 0.4997, 0.0863], ["Ge", 0.7484, 0.745, 0.0884], ["Si", 0.1342, 0.3689, 0.0471], ["Ge", 0.3749, 0.1187, 0.0399], ["Si", 0.1136, 0.8725, 0.0435], ["Ge", 0.3915, 0.6378, 0.0436], ["Si", 0.6225, 0.3589, 0.0425], ["Ge", 0.8714, 0.1033, 0.0414], ["Si", 0.6232, 0.8718, 0.0466], ["Ge", 0.8802, 0.6194, 0.0445], ["Si", 0.0101, 0.2362, 0.0104], ["Ge", 0.2012, 0.0288, 0.9992], ["Si", 0.0194, 0.721, 0.0006], ["Ge", 0.24, 0.5257, 0.0073], ["Si", 0.5316, 0.2094, 0.9983], ["Ge", 0.7242, 0.9798, 0.9922], ["Si", 0.5004, 0.7764, 0.997], ["Ge", 0.8022, 0.4391, 0.0105], ["O", 0.0448, 0.8435, 0.7835], ["O", 0.484, 0.658, 0.5505], ["Si", 0.3951, 0.7315, 0.8316], ["O", 0.9885, 0.2219, 0.6114], ["Si", 0.0602, 0.1218, 0.7526], ["O", 0.0396, 0.3769, 0.9091], ["O", 0.0391, 0.638, 0.6815], ["Si", 0.6483, 0.0519, 0.5146], ["O", 0.7901, 0.396, 0.9217], ["N", 0.0745, 0.2563, 0.7337], ["O", 0.0451, 0.5954, 0.8197], ["Si", 0.5156, 0.4456, 0.8602], ["O", 0.2966, 0.335, 0.6932], ["O", 0.0634, 0.6284, 0.4834], ["N", 0.0897, 0.1405, 0.9762], ["O", 0.3628, 0.0231, 0.592], ["O", 0.6975, 0.6655, 0.5252], ["Si", 0.4888, 0.5338, 0.7759], ["O", 0.7123, 0.953, 0.6983], ["O", 0.7809, 0.158, 0.5826], ["Si", 0.569, 0.1838, 0.7323], ["O", 0.5122, 0.1897, 0.7802], ["Si", 0.0292, 0.0815, 0.5405], ["O", 0.6257, 0.4765, 0.7728], ["O", 0.0818, 0.1105, 0.805], ["Si", 0.1385, 0.6465, 0.8561], ["N", 0.9195, 0.3445, 0.9854], ["O", 0.6146, 0.6378, 0.4476], ["O", 0.2136, 0.3201, 0.6005], ["Si", 0.3325, 0.5957, 0.9142], ["O", 0.1216, 0.1205, 0.8873], ["O", 0.4073, 0.2324, 0.5395], ["Si", 0.568, 0.9444, 0.6915], ["N", 0.9562, 0.0006, 0.5811], ["O", 0.4134, 0.8864, 0.9808], ["O", 0.63, 0.114, 0.9826], ["N", 0.2131, 0.5354, 0.8826], ["N", 0.6619, 0.5417, 0.5996], ["O", 0.1716, 0.0331, 0.7365], ["N", 0.2371, 0.7264, 0.8246], ["O", 0.9135, 0.184, 0.921], ["Si", 0.4306, 0.8165, 0.7629], ["O", 0.5573, 0.0643, 0.5538], ["Si", 0.7108, 0.4168, 0.8095], ["Si", 0.3776, 0.919, 0.6278], ["O", 0.3129, 0.7931, 0.611], ["O", 0.472, 0.2726, 0.9568], ["Si", 0.6744, 0.7712, 0.924], ["Si", 0.8044, 0.0675, 0.7084], ["O", 0.726, 0.3739, 0.6421], ["Si", 0.4587, 0.36, 0.5561], ["O", 0.2983, 0.7327, 0.9333], ["O", 0.8169, 0.7902, 0.4704], ["O", 0.6872, 0.2741, 0.8193], ["Si", 0.9804, 0.8221, 0.9111], ["O", 0.854, 0.0926, 0.6609], ["N", 0.7234, 0.1856, 0.503], ["O", 0.1988, 0.8157, 0.4819], ["Si", 0.1812, 0.8018, 0.7837], ["Si", 0.9647, 0.8461, 0.5851], ["O", 0.5515, 0.7276, 0.9514], ["Si", 0.8161, 0.2455, 0.5426], ["O", 0.3052, 0.0917, 0.8385], ["O", 0.3086, 0.9585, 0.6704], ["O", 0.5104, 0.0705, 0.7073], ["O", 0.5427, 0.0687, 0.8487], ["O", 0.5223, 0.3302, 0.6006], ["N", 0.9244, 0.5243, 0.6166], ["Si", 0.61, 0.5792, 0.5519], ["O", 0.5699, 0.0375, 0.4705], ["O", 0.3596, 0.0286, 0.5064], ["O", 0.154, 0.1182, 0.5662], ["N", 0.7349, 0.8913, 0.9463], ["O", 0.1315, 0.1218, 0.4356], ["O", 0.1674, 0.173, 0.658], ["Si", 0.2153, 0.9264, 0.7071], ["N", 0.3407, 0.458, 0.5548], ["Si", 0.0496, 0.3401, 0.5103], ["Si", 0.3343, 0.8735, 0.9367], ["O", 0.5176, 0.9071, 0.6443], ["N", 0.465, 0.6809, 0.7859], ["Si", 0.5587, 0.2033, 0.8294], ["Si", 0.9884, 0.7729, 0.6806], ["Si", 0.1341, 0.2027, 0.6096], ["Si", 0.0456, 0.5305, 0.6453], ["Si", 0.211, 0.7063, 0.5903], ["O", 0.4094, 0.4955, 0.7363], ["O", 0.9001, 0.7966, 0.7216], ["O", 0.8116, 0.6722, 0.8126], ["Si", 0.9137, 0.8908, 0.7615], ["O", 0.7153, 0.1691, 0.7292], ["O", 0.1753, 0.3063, 0.8425], ["N", 0.4935, 0.2926, 0.8678], ["N", 0.9639, 0.2188, 0.5258], ["O", 0.4227, 0.6628, 0.8751], ["O", 0.1189, 0.6201, 0.9913], ["O", 0.7339, 0.6322, 0.9265], ["Si", 0.904, 0.5653, 0.8244], ["O", 0.8704, 0.7822, 0.5542], ["O", 0.0904, 0.4091, 0.6682], ["N", 0.0962, 0.7817, 0.5639], ["O", 0.028, 0.9993, 0.4967], ["O", 0.2575, 0.6635, 0.5379], ["N", 0.2793, 0.8275, 0.7446], ["O", 0.9613, 0.415, 0.4767], ["N", 0.924, 0.0343, 0.7421], ["Si", 0.5946, 0.4298, 0.6295], ["Si", 0.7834, 0.7971, 0.8385], ["O", 0.8854, 0.8204, 0.8732], ["Si", 0.2025, 0.4489, 0.5785], ["O", 0.9362, 0.81, 0.6341], ["O", 0.892, 0.5485, 0.8751], ["O", 0.5574, 0.4483, 0.5293], ["Si", 0.8909, 0.1128, 0.6128], ["O", 0.1035, 0.8608, 0.6852], ["O", 0.7103, 0.9237, 0.5241], ["Si", 0.1329, 0.7266, 0.5135], ["Si", 0.4164, 0.3213, 0.9138], ["O", 0.8519, 0.4452, 0.8015], ["N", 0.661, 0.4887, 0.8564], ["O", 0.403, 0.8726, 0.4451], ["O", 0.488, 0.4765, 0.6606], ["Si", 0.1526, 0.2936, 0.6918], ["O", 0.5288, 0.303, 0.7082], ["O", 0.2726, 0.3137, 0.9153], ["O", 0.397, 0.9289, 0.8945], ["O", 0.9567, 0.7535, 0.9559], ["O", 0.4356, 0.4727, 0.8191], ["O", 0.8072, 0.8886, 0.7982], ["O", 0.4496, 0.4724, 0.9065], ["O", 0.6643, 0.7892, 0.8698], ["N", 0.1755, 0.571, 0.6116], ["Si", 0.7623, 0.5206, 0.896], ["Si", 0.4147, 0.0888, 0.5496], ["O", 0.4001, 0.5583, 0.4771], ["O", 0.52, 0.8441, 0.7249], ["O", 0.3173, 0.517, 0.9588], ["Si", 0.1719, 0.1578, 0.8412], ["Si", 0.7696, 0.7912, 0.5188], ["Si", 0.8001, 0.4589, 0.6053], ["Si", 0.4143, 0.9959, 0.8485], ["Si", 0.3812, 0.5799, 0.5274], ["Si", 0.0335, 0.098, 0.9266], ["O", 0.8028, 0.3822, 0.5584], ["O", 0.2239, 0.9613, 0.9482], ["O", 0.9954, 0.9597, 0.9245], ["O", 0.0902, 0.4389, 0.5453], ["Si", 0.1714, 0.3851, 0.8864], ["N", 0.4241, 0.8787, 0.814], ["O", 0.1773, 0.2992, 0.4896], ["Si", 0.9171, 0.327, 0.9315], ["Si", 0.423, 0.3988, 0.6983], ["O", 0.0892, 0.7483, 0.8885]]}, "definitions": "The barrier for holes is the channel's valence edge less the insulator's, and that for electrons is the insulator's conduction edge less the channel's. By our own rule, the glass's valence edge passes over one filled level for every 20 anions, which in oxides usually puts it 0.2 to 0.7 eV under the highest, and with nitrogen can put it further. Its conduction edge passes over up to as many empty levels that are spread over fewer than ten atoms.", "notes_on_the_results": {"why_null": "Most of this design's stacks have no gap, so charge can cross their interfaces and pin the line-up. The mean barriers are left null, as are those of each stack with no gap."}, "run_times": ["r²SCAN and HSE06 on the channel's crystal in our DFT code (8 atoms): 40 s on 16 vCPUs (AMD EPYC).", "melt, quench and vibrations of the glass with PET-MAD, 6 runs (121 atoms): 1,526 to 1,768 s each on 4 vCPUs (Intel Xeon).", "r²SCAN relaxation of the glass in our DFT code, 6 runs (121 atoms): 119 to 493 s each on 16 vCPUs (AMD EPYC, Intel Xeon).", "levels of the glass in our DFT code, once with HSE06 and twice with dielectric-dependent PBE0, 6 runs (121 atoms): 172 to 542 s each on 16 vCPUs (AMD EPYC, Intel Xeon).", "melt and quench of the insulator on the channel with PET-MAD, 10 runs (241 atoms): 733 to 1,378 s each on 16 vCPUs (AMD EPYC, Intel Xeon).", "r²SCAN relaxation of the stack in our DFT code, 10 runs (241 atoms): 123 to 526 s each on 16 vCPUs (AMD EPYC, Intel Xeon)."]}